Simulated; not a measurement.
{"formula": "Ti4MnIr3", "space_group": "I4/mmm", "property": "optical response and colour of a metal", "method": {"name": "r²SCAN", "program": "dft", "known_error": "In our tests on 21 metals, its reflectance near 633 nm missed the measured one by 4 percentage points in the median, but by 19 to 28 in copper, TiN and AuAl₂, and in an earlier test by 38 in VN."}, "notes": ["The spectrum is that of independent particles, without local fields or spin–orbit coupling. The free electrons' damping isn't calculated, but taken as 0.1 eV. The transitions between bands are smeared by 0.1 eV, and their lifetimes, which would smooth peaks and dips, are left out.", "A reflectance is a flat surface's at normal incidence, and the colour is that of its mirror reflection in daylight. They and ε are means over polarisations. The film is free-standing and has that mean ε, and the sunlight is AM1.5G. The sphere is far smaller than the wavelength, and a value for a range is a mean over photon energy.", "The lowest plasmon is taken as the first energy at which ε₁ rises through zero with an ε₂ under 2, or under 5 if that zero is sharp. The strongest peak of energy loss can lie far higher. Over 8 eV ε₁ often grazes zero, so the plasmon can be many eV wide, and another zero could have counted. Its energy hasn't been tested against measurement."], "structure": {"cell": {"a": 4.263, "c": 12.695}, "sites": [["Ti", "8g", 0, 0.5, 0.1203], ["Mn", "2a", 0, 0, 0], ["Ir", "2b", 0, 0, 0.5], ["Ir", "4e", 0, 0, 0.2428]], "relaxed_in": "r²SCAN", "starting_structure": "a calculated one from the Alexandria database"}, "values": {"unscreened_plasma_energy_of_free_electrons_eV": 3.8, "least_unscreened_plasma_energy_over_polarisations_eV": 3.48, "polarisation_of_plasmon_and_onset": "along c", "lowest_plasmon_eV": 13.46, "interband_onset_eV": null, "reflectance_percent": {"450 nm": 58, "550 nm": 60, "633 nm": 56, "650 nm": 55}, "permittivity_at_633_nm": {"ε1": 17, "ε2": 31}, "interband_ε2": {"0.5 eV": 78, "0.75 eV": 35, "1 eV": 24, "1.25 eV": 21, "1.5 eV": 22, "2 eV": 31, "3 eV": 21, "5 eV": 15}, "colour_CIELAB": {"L*": 81, "a*": -4, "b*": 0, "C*": 4}, "sunlight_absorbed_by_an_opaque_piece_percent": 42, "daylight_through_a_10_nm_film_percent": 11, "width_of_hyperbolic_range_eV": 0.0, "absorption_of_a_small_sphere_in_water_um2_per_um3": {"400 to 700 nm": 8.7, "700 to 1350 nm": 4.6}, "mean_interband_ε2_from_800_to_2500_nm": 31}, "ground_state": {"method": "r²SCAN", "program": "dft", "energy_above_hull_meV_per_atom": 42, "magnetic_order": "none"}, "notes_on_the_results": {"notes": ["The free electrons' plasma energy is 3.80 eV (3.5 across c and 4.4 along c). The plasmon is given for light polarised along c, where the crystal conducts best. That polarisation's ε₁ first rises through zero at 1.22 eV, but with an ε₂ of 16 that is too damped to count as a plasmon. The lowest zero that is sharp, or has little loss, is the plasmon at 13.46 eV.", "Up to 8 eV, the mean ε₂ of the transitions between bands has local peaks of 38 at 2.3 eV and 22 at 4.3 eV. For light polarised along c, the ε₂ of the transitions between bands is already over 1 at 0.3 eV, the lowest energy that is looked at, so no onset is given. A clear window, in which it stays under 1 just above the plasmon, is looked for only where the plasmon lies under 5 eV.", "At 633 nm, depending on the polarisation, it reflects 58% across c and 52% along c, a contrast of 6 points.", "Between 0.5 and 5 eV, a small sphere of it in water absorbs with its most prominent peak at 1.20 eV, where its cross-section for each volume is 5.3 μm² per μm³ and ε is −1.1 + 16i for the polarisation that absorbs most. By 5 eV that cross-section has risen further, to 34. The sphere's plasmon needs ε₁ near −3.5 and a small ε₂.", "From 3.04 eV to 3.48 eV, ε₁ is negative for one polarisation and positive for another, and that is the widest of several such stretches. But to count as hyperbolic it has to be larger in size than ε₂ in both, and no such range is 0.05 eV wide. Within that stretch it comes nearest at 3.32 eV, where ε is −1.3 + 19i across c and 2.0 + 17i along c."]}, "run_times": {"this_property": ["r²SCAN single point with independent-particle optics (8 atoms, 512 k-points, 135 bands, k·p interpolation between the k-points): 1.8 min on 4 vCPUs (AMD EPYC)."]}}